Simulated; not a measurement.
{"formula": "Ba2CuWO6", "space_group": "I4/mmm", "property": "band gap and magnetic moments under pressure", "method": {"name": "r²SCAN, from cells of slightly less and more volume with the shape and atoms relaxed, at 0 K", "program": "dft", "known_error": "In our tests of r²SCAN on nine mostly stiff crystals without moments, the gap's dE/d ln V was on average 1.0 eV from the measured one and its dE/dP 7 meV per GPa, though a soft crystal's error per GPa can be many times that, and those tests say nothing of a magnet's slopes."}, "notes": ["The slopes leave out spin–orbit coupling, which can change them.", "The remaining notes are on the crystal's structure and ground state.", "A measured crystal that otherwise matches it is reported with a distortion to a lower symmetry, which the calculated one lacks.", "r²SCAN can choose the wrong magnetic order, or give one to a crystal that really has none."], "caution": "The crystal's structure or ground state is in some doubt; see the notes after the results.", "values": {"gap_slope_with_pressure_meV_per_GPa": -30.9, "gap_slope_with_log_volume_eV": 3.69, "least_direct_gap_slope_with_log_volume_eV": 3.01, "log_moment_slope_with_log_volume": 0.02, "hydrostatic_bulk_modulus_GPa": 119}, "structure": {"cell": {"a": 5.539, "c": 8.792}, "sites": [["Ba", "4d", 0, 0.5, 0.25], ["Cu", "2a", 0, 0, 0], ["W", "2b", 0, 0, 0.5], ["O", "4e", 0, 0, 0.2824], ["O", "8h", 0.2535, 0.2535, 0]], "relaxed_in": "r²SCAN", "starting_structure": "a measured one from the Crystallography Open Database"}, "ground_state": {"method": "r²SCAN", "program": "dft", "energy_above_hull_meV_per_atom": 12, "band_gap_eV": 1.4, "band_gap_with_spin_orbit_eV": 1.4, "magnetic_order": "antiferromagnetic"}, "notes_on_the_results": {"notes": ["With 2% less and more volume (steps of 0.02 in ln V), and the shape and atoms relaxed, in the same magnetic order, the pressure changes by +2.53 and −2.25 GPa, which is a bulk modulus of 119 GPa. Each 1% of volume changes a by 0.16% and c by 0.69%.", "The r²SCAN gap changes by −79 meV when squeezed and by +69 meV when stretched, so dE/d ln V is 3.69 eV and dE/dP is −30.9 meV per GPa.", "The least direct gap changes by −65 meV when squeezed and by +55 meV when stretched, so its dE/d ln V is 3.01 eV and its dE/dP is −25.2 meV per GPa.", "The integral of the spin density's size, which is 0.10 μB per atom, changes by −0.04% when squeezed and by +0.02% when stretched, so d ln m/d ln V is 0.02.", "The remaining notes are on the crystal's structure and ground state.", "The crystal's relaxation began in space group I4/m with 10 atoms in the primitive cell, and ended within 0.03 Å of the higher symmetry of space group I4/mmm.", "Without a U, the gap in r²SCAN of a compound with moments on an open d shell can be several times too narrow."]}, "run_times": {"this_property": ["r²SCAN relaxation in a fixed cell, 9 runs (20 atoms, 168 k-points, spin-polarised): from 41 s (1 step) to 1.7 min (4 steps) on 16 vCPUs (AMD EPYC), summing to 10 min.", "r²SCAN single point with band energies, 3 runs (20 atoms, 168 k-points, bands at 97 k-points, spin-polarised): 37 to 41 s each on 16 vCPUs (AMD EPYC), summing to 1.9 min.", "Together these used 3.2 vCPU-hours."]}}